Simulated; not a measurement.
{"formula": "LaMg2Ni9", "space_group": "R-3m", "property": "relaxed structure and formation energy", "method": {"name": "r²SCAN", "program": "dft", "known_error": "On magnetic metals in our tests, it missed measured formation enthalpies by 0.08 eV per atom and volumes by 2% on average. Its competing phases and elements may have used one too. Put on one zero, their energies agreed within 0.13 meV per atom in nine of ten, but about one magnetic run in fifty ended in another state."}, "notes": ["A learned potential took the relaxation's first steps, and DFT finished it. No distortion of lower symmetry was looked for, except any that an order of spins or orbitals brings, so the crystal may be unstable against one.", "The hull is built from a list of measured and predicted phases of these elements, in the same method. Most of those were relaxed by a learned potential and then loosely by DFT, which in a few left the potential's cell as it was.", "In our tests the cohesive energies of 22 transition metals missed by 0.4 eV per atom on average, and a compound carries its elements' errors in proportion.", "The states at the Fermi level are averaged over about 0.1 eV.", "A label such as Ni1 counts that element's sites, in the structure's order.", "The formation energy is relative to double hcp La, hcp Mg and ferromagnetic fcc Ni.", "Our list of phases has no other structure of this formula, so none was compared."], "caution": "Some of these results are doubtful; see the notes after them.", "structure": {"cell": {"a": 4.866, "c": 23.522}, "sites": [["La", "3a", 0, 0, 0], ["Mg", "6c", 0, 0, 0.1451], ["Ni", "3b", 0, 0, 0.5], ["Ni", "6c", 0, 0, 0.3337], ["Ni", "18h", 0.1652, 0.8348, 0.248]], "relaxed_in": "r²SCAN", "before_relaxation": {"source": "a measured one from the Crystallography Open Database", "space_group": "R-3m", "cell": {"a": 4.924, "c": 23.875}, "sites": [["La", "3a", 0, 0, 0], ["Mg", "6c", 0, 0, 0.1447], ["Ni", "3b", 0, 0, 0.5], ["Ni", "6c", 0, 0, 0.3336], ["Ni", "18h", 0.1654, 0.8346, 0.248]]}}, "values": {"formation_energy_eV_per_atom": -0.193, "energy_above_hull_meV_per_atom": 8, "cohesive_energy_eV_per_atom": 4.3, "band_gap_eV": 0.0, "states_at_fermi_level_per_eV_per_atom": 0.67, "unenhanced_sommerfeld_coefficient_mJ_per_K2_per_mol_of_atoms": 1.58, "density_g_per_cm3": 7.39, "volume_Å3_per_atom": 13.4, "magnetic_order": "ferromagnetic", "kind_of_order_is_decided_in_this_method": true, "net_moment_μB_per_formula_unit": 3.19, "dimensions_of_bonding": 3, "is_polar": false, "nearest_neighbours_Å": {"Ni–Ni": 2.38, "Mg–Ni": 2.79, "La–Ni": 2.81}, "neighbours": {"La": "18 Ni (6 at 2.81 and 12 at 3.15 Å) and 2 Mg at 3.41 Å", "Mg": "12 Ni (3 at 2.79, 6 at 2.81 and 3 at 2.85 Å), 3 Mg at 2.99 Å and 1 La at 3.41 Å", "Ni1": "6 Ni at 2.38 Å and 6 Mg at 2.85 Å [icosahedron]", "Ni2": "9 Ni (6 at 2.45 and 3 at 2.81 Å) and 3 La at 2.81 Å", "Ni3": "7 Ni (1 at 2.38, 2 at 2.41 and 4 at 2.45 Å), 3 Mg (1 at 2.79 and 2 at 2.81 Å) and 2 La at 3.15 Å [icosahedron]"}, "lowest_mixture_of_other_formulas": [{"formula": "LaNi5", "space_group": "P6/mmm", "share_of_atoms": 0.5, "formation_energy_eV_per_atom": -0.235, "structure_is_from": "the Materials Project"}, {"formula": "MgNi2", "space_group": "P6_3/mmc", "share_of_atoms": 0.5, "formation_energy_eV_per_atom": -0.167, "structure_is_from": "the Materials Project"}], "energy_above_that_mixture_meV_per_atom": 8}, "measured": ["Measured at an unlisted temperature: a = 4.924 Å and c = 23.875 Å (Kadir et al., Acta Crystallographica C, 1999; COD 2009318). The relaxed volume is 3.8% smaller. In the measured cell, the relaxed fractional coordinates put every atom within 0.01 Å of its measured place.", "Measured: density 7.11 g/cm³."], "notes_on_the_results": {"notes": ["The relaxed crystal is itself among the listed phases, one from the Materials Project, and the Materials Project or the COD lists a sample in its space group.", "DFT often gives a metal weak moments that the real one lacks, so this one's may not be real."]}, "run_times": {"relaxation_and_ground_state": ["The learned potential PET-OMat, first guess at the structure, which DFT may not use (12 atoms): 8 s on 4 vCPUs (Intel Xeon).", "r²SCAN single point, 3 runs (12 atoms): from 12 s (64 k-points, spin-polarised) to 21 s (256 k-points, spin-polarised, light settings) on 4 vCPUs (AMD EPYC), summing to 45 s.", "r²SCAN single point, 7 runs (spin-polarised): from 12 s to 47 s (both of those: 24 atoms, 128 k-points, light settings) on 16 vCPUs (AMD EPYC), summing to 2.7 min.", "r²SCAN relaxation, 3 runs (spin-polarised, 5 steps): from 11 s (12 atoms, 256 k-points) to 20 s (24 atoms, 128 k-points) on 16 vCPUs (AMD EPYC), summing to 51 s.", "r²SCAN single point, 4 runs (12 atoms, 256 k-points, spin-polarised, light settings): 41 s to 2.3 min each on 4 vCPUs (AMD EPYC), summing to 4.5 min.", "r²SCAN single point, 5 runs (spin-polarised, light settings): from 19 s (24 atoms, 128 k-points) to 3.0 min (12 atoms, 256 k-points) on 16 vCPUs (AMD EPYC), summing to 5.6 min.", "r²SCAN single point with band energies (12 atoms, 784 k-points, bands at 154 k-points, spin-polarised): 26 s on 16 vCPUs (AMD EPYC).", "Together these used 2.9 vCPU-hours."]}}